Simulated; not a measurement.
{"formula": "SrPdSn3", "space_group": "I4mm", "property": "dilute substitutional solute", "of": {"solute": "Si"}, "method": {"name": "r²SCAN supercell, relaxed in a fixed cell and corrected for its strain", "program": "dft", "known_error": "In pure non-magnetic metals, plain r²SCAN missed 22 measured heats of solution by 0.13 eV on average and up to 0.5, 32 changes of volume by 0.6 Å³ and up to 3.8, with transition metals' the worst, and 18 bindings with a vacancy by 0.07 eV and up to 0.2, and all three heats at saturation were 0.3 to 0.7 eV too high; no compound was checked."}, "notes": ["One atom of Si took the place of one of Sn or Pd or Sr in a supercell of 50 atoms that repeats every 10.8 Å, and the atoms were relaxed in the fixed cell. Each of four unlike sites was calculated.", "An element's sites are numbered in the order in which the structure lists them.", "The values leave out spin–orbit coupling."], "values": {"replaces": "Sn", "site": ["Sn", "2a", 0, 0, 0.585], "heat_of_solution_from_its_element_eV": 0.21, "chemical_potential_of_the_replaced_atom_for_that_heat_from_its_element_eV": -0.09, "heat_of_solution_at_saturation_eV": 0.23, "change_of_volume_Å3_per_solute_atom": -13.9}, "structure": {"cell": {"a": 4.831, "c": 11.286}, "sites": [["Sr", "2a", 0, 0, 0], ["Pd", "2a", 0, 0, 0.3535], ["Sn", "2a", 0, 0, 0.585], ["Sn", "4b", 0, 0.5, 0.2498]], "relaxed_in": "r²SCAN", "starting_structure": "a measured one from the Crystallography Open Database"}, "ground_state": {"method": "r²SCAN", "program": "dft", "energy_above_hull_meV_per_atom": 0, "magnetic_order": "none"}, "notes_on_the_results": {"notes": ["Its heat of solution on Sn1 is 0.21 eV, counted from Si (space group Fd-3m). That is for the growth of the host that favours the solute most, with a chemical potential, counted from the element at 0 K, of −0.09 eV for Sn, in equilibrium with solid SrPdSn₂ (structure by analogy). The heat would be 0.40 eV on Sn2, 1.43 eV on Pd and 2.14 eV on Sr, in the growth that favours each. So those differences needn't be site preferences. The Si prefers the site of Sn1 to that of Pd by 1.31 eV where the host is grown poorest in Sn, the site of Sn1 to that of Pd by 1.13 eV where it is poorest in Pd, and the site of Sn1 to that of Pd by 1.26 eV where it is poorest in Sr. At saturation the heat on Sn1 is 0.23 eV, with chemical potentials, counted from the elements at 0 K, of 0.00 eV for Si and −0.07 eV for Sn, in equilibrium with elemental Si, solid SrSn₂ (structure by analogy) and solid SrPd₆Si₆ from the Materials Project. That heat depends on how stable solid SrSn₂ really is, for which only a predicted structure was used. The higher the heat at saturation, the less dissolves.", "With the Si on Sn1, relaxing moves the nearest atoms: 1 Pd by 0.26 Å inwards; 4 Sn by 0.13 Å inwards. The Si ends 0.03 Å off the site, and as nearest neighbours has 1 Pd at 2.38 Å and 4 Sn at 2.90 Å. By the cell's stress and the host's bulk modulus, each atom of Si would shrink the crystal by 13.9 Å³, or 53% of a mean atom's volume. For the fixed cell's strain, 0.02 eV has been taken off its energy there. This state has no moments, and no run started with one on the solute.", "On Sn2 the Si would change the volume by −12.2 Å³, and has 2 Pd at 2.44 Å and 2 Sn at 2.92 Å. On Pd it would change the volume by +10.1 Å³, and has 5 Sn at 2.66 to 2.76 Å. On Sr it would change the volume by −0.7 Å³, ends 1.50 Å off the site, and has 2 Pd at 2.64 Å and 3 Sn at 2.80 to 3.02 Å.", "No site between the atoms was calculated. Each cell was relaxed again after the Si had been pushed 0.3 Å off its place, so that no symmetry could hold it. That gained no more than 0.02 eV. A lower form may still have been missed. Zero-point motion and the entropy of vibrations are left out."]}, "run_times": {"this_property": ["Choice of a supercell: 4 s on 16 vCPUs (Intel Xeon).", "r²SCAN single point, 11 runs: from 17 s (5 atoms, 1,200 k-points) to 5.3 min (50 atoms, 120 k-points) on 16 vCPUs, summing to 24 min.", "r²SCAN relaxation in a fixed cell, 12 runs (50 atoms, 12 k-points): from 42 s (4 steps) to 1.8 min (13 steps) on 16 vCPUs (AMD EPYC), summing to 13 min.", "Together these used 9.9 vCPU-hours.", "Its runs, timed or not, include those on the perfect crystal, but not any shared ones behind its elements' energies and its competing phases."]}}